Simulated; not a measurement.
{"formula": "Ba2Sr4N3I3", "space_group": "P-3m1", "property": "band gap", "method": {"name": "HSE06, without phonons or spin–orbit coupling, but for the values that name the coupling", "program": "dft", "known_error": "In our tests on 150 semiconductors to which it gave 1 to 4 eV, HSE06 missed the measured gap by 0.3 eV on average, and was up to about 1 eV too narrow in ionic ones."}, "notes": ["The change that spin–orbit coupling makes to the gap is from HSE06 made self-consistent with it."], "structure": {"cell": {"a": 4.047, "c": 23.724}, "sites": [["Ba", "2d", "1/3", "2/3", 0.0623], ["Sr", "2c", 0, 0, 0.2842], ["Sr", "2d", "1/3", "2/3", 0.6062], ["N", "1a", 0, 0, 0], ["N", "2d", "1/3", "2/3", 0.339], ["I", "1b", 0, 0, 0.5], ["I", "2d", "1/3", "2/3", 0.8217]], "relaxed_in": "r²SCAN+rVV10", "starting_structure": "a calculated one, made by putting other elements into a structure from the Materials Project or the Crystallography Open Database and relaxing it with the learned potential PET-OMat"}, "values": {"band_gap_eV": 1.94, "gap_type": "direct", "valence_top_at": "M", "conduction_bottom_at": "M", "least_direct_gap_eV": 1.94, "band_gap_with_spin_orbit_eV": 1.94, "least_direct_gap_with_spin_orbit_eV": 1.94}, "ground_state": {"method": "r²SCAN+rVV10", "program": "dft", "energy_above_hull_meV_per_atom": 7, "band_gap_eV": 1.24, "band_gap_with_spin_orbit_eV": 1.24, "magnetic_order": "none"}, "run_times": {"this_property": ["HSE06 single point with band energies (12 atoms, 98 k-points, bands at 5 k-points): 74 s on 16 vCPUs (Intel Xeon).", "HSE06 single point (12 atoms, 16 k-points): 9 s on 16 vCPUs (Intel Xeon).", "HSE06+SOC single point (12 atoms, 16 k-points): 36 s on 16 vCPUs (Intel Xeon).", "Together these used 32 vCPU-minutes."]}}